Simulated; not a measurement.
{"formula": "RbZn4P3", "space_group": "P4/mmm", "property": "electric field gradients and quadrupole couplings", "method": {"name": "r²SCAN", "program": "dft", "known_error": "In our tests on 74 crystals, 83 quadrupole couplings of various elements lay typically 10% from the measured ones, and within 25% four times in five, though small ones can be far off."}, "notes": ["The gradients are for atoms at rest. Vzz is the tensor's principal value of largest size. A coupling is the size of eQVzz/h, for the isotope's tabulated quadrupole moment Q (Stone, IAEA, INDC(NDS)-0833, 2021). A site's number counts its element's sites in the structure's order."], "caution": "The crystal's structure or ground state is in some doubt; see the notes after the results.", "values": {"sites": {"Rb": {"Vzz_1e21_V_per_m2": -1.28, "asymmetry": 0.0, "isotope": "87Rb", "quadrupole_coupling_size_MHz": 4.12, "highest_NQR_line_MHz": 2.06}, "Zn": {"Vzz_1e21_V_per_m2": -5.66, "asymmetry": 0.54, "Vzz_axis": "at right angles to c", "isotope": "67Zn", "quadrupole_coupling_size_MHz": 16.7, "highest_NQR_line_MHz": 4.77}, "P1": {"Vzz_1e21_V_per_m2": 0.22, "asymmetry": 0.0}, "P2": {"Vzz_1e21_V_per_m2": -1.4, "asymmetry": 0.0}}}, "structure": {"cell": {"a": 4.033, "c": 10.14}, "sites": [["Rb", "1a", 0, 0, 0], ["Zn", "4i", 0, 0.5, 0.3444], ["P", "1b", 0, 0, 0.5], ["P", "2h", 0.5, 0.5, 0.2175]], "relaxed_in": "r²SCAN", "starting_structure": "a measured one from the Crystallography Open Database"}, "ground_state": {"method": "r²SCAN", "program": "dft", "energy_above_hull_meV_per_atom": 0, "magnetic_order": "none"}, "notes_on_the_results": {"notes": ["The remaining notes are on the crystal's structure and ground state.", "Learned potentials relaxed some other structures of this formula and put them higher, and DFT didn't calculate them, so one may still be lower.", "In r²SCAN, a gap as narrow as this crystal's is often half the real one, or less."]}, "run_times": {"this_property": ["r²SCAN single point with electric field gradients (8 atoms, 256 k-points): 7 s on 4 vCPUs (AMD EPYC)."]}}